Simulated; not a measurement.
{"formula": "La3MnAl3Ge2", "space_group": "P-62m", "property": "magnetic ground state among collinear orders", "method": {"name": "r²SCAN", "program": "dft", "known_error": "On metals of V to Ni other than oxides and halides in our tests, it told rightly whether a magnet has a net moment or is an antiferromagnet in 82 of 96, made strong magnets' net moments 14% too large on average, and gave moments to 13 of 22 that have no magnetic order. Its competing phases and elements may have used any of our builds. Put on one zero, their energies agreed within 0.13 meV per atom in nine of ten, but about one magnetic run in fifty ended in another state."}, "notes": ["The moments are spins alone, and a site's is that within a sphere whose radius is about 0.4 of its atom's shortest bond.", "Plain r²SCAN's moments in the antiferromagnetic metals that we tested were about right where the measured ones are large, but 1 to 2 μB too high where those are about 2 μB or less. Plain r²SCAN also gives moments, small or large, to many metals that have no magnetic order."], "caution": "Some of these results are doubtful; see the notes after them.", "values": {"magnetic_order": "antiferromagnetic", "kind_of_order_is_decided_in_this_method": true, "net_moment_μB_per_formula_unit": 0.0, "site_moments_μB": {"Mn": [3.62, -3.62]}, "list_of_orders": [{"order": "the ground state's order (spins opposed in all of the Mn–Mn pairs at 4.46 Å and none at 7.28 Å)", "energy_meV_per_magnetic_atom": -146}, {"order": "spins opposed in all of the Mn–Mn pairs at 4.46 Å and 2/3 at 7.28 Å", "energy_meV_per_magnetic_atom": -112}, {"order": "parallel spins", "energy_meV_per_magnetic_atom": 0}, {"order": "spins opposed in none of the Mn–Mn pairs at 4.46 Å and 2/3 at 7.28 Å", "energy_meV_per_magnetic_atom": 17.3}]}, "structure": {"cell": {"a": 7.303, "c": 4.442}, "sites": [["La", "3f", 0.4092, 0, 0], ["Mn", "1a", 0, 0, 0], ["Al", "3g", 0.7731, 0, 0.5], ["Ge", "2d", "1/3", "2/3", 0.5]], "relaxed_in": "r²SCAN", "starting_structure": "a calculated one from the Alexandria database"}, "ground_state": {"method": "r²SCAN", "program": "dft", "energy_above_hull_meV_per_atom": 35}, "notes_on_the_results": {"notes": ["By their coarse meshes of k-points, the list's energies can be several meV off.", "Spins are opposed in all of the Mn–Mn pairs at 4.44 Å. The spins form alternating (001) layers, 4.4 Å apart.", "This is the lowest state found from four collinear starts. The list's distances and energies, per Mn, are from rougher runs with fewer k-points, on the structure relaxed from parallel spins. With the two compared states relaxed and with the full k-points, this state lies 148 meV per Mn below parallel spins."]}}